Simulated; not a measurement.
{"formula": "TiFe14Al", "space_group": "Cmmm", "property": "magnetic ground state among collinear orders", "method": {"name": "r²SCAN", "program": "dft", "known_error": "On metals of V to Ni other than oxides and halides in our tests, it told rightly whether a magnet has a net moment or is an antiferromagnet in 82 of 96, made strong magnets' net moments 14% too large on average, and gave moments to 13 of 22 that have no magnetic order. Its competing phases and elements may have used any of our builds. Put on one zero, their energies agreed within 0.13 meV per atom in nine of ten, but about one magnetic run in fifty ended in another state."}, "notes": ["The moments are spins alone, and a site's is that within a sphere whose radius is about 0.4 of its atom's shortest bond.", "A label such as Fe1 counts that element's sites, in the structure's order.", "Moments that are too large can reverse the polarisation's sign, as they do in iron.", "r²SCAN puts the magnetic metals Cr, Fe and Co too low in energy beside many of their compounds, so one that has been made can seem unstable, most of all where that element is among its competing phases.", "In our tests r²SCAN made most magnetic metals' net moments too large, a few by over half. A weak moment can be several times too large, and even a large one may not be real."], "caution": "Some of these results are doubtful; see the notes after them.", "values": {"magnetic_order": "ferrimagnetic", "kind_of_order_is_decided_in_this_method": true, "net_moment_μB_per_formula_unit": 33.85, "magnetisation_T": 2.05, "site_moments_μB": {"Ti": -1.03, "Fe1": 2.82, "Fe2": 2.74, "Fe3": 2.42, "Fe4": 2.8, "Fe5": 2.73, "Fe6": 2.65, "Al": -0.13}, "spin_polarisation_at_fermi_level_percent": -28, "list_of_orders": [{"order": "the ground state's order (spins opposed in none of the Fe2–Fe6 pairs at 2.44 Å, none of the Fe1–Fe6 pairs at 2.46 Å, none of the Fe3–Fe5 pairs at 2.50 Å, all of the Fe3–Ti pairs at 2.50 Å and none of the Fe1–Fe4 pairs at 2.50 Å)", "energy_meV_per_magnetic_atom": 0}, {"order": "spins opposed in none of the Fe2–Fe6 pairs at 2.44 Å, none of the Fe1–Fe6 pairs at 2.46 Å, half of the Fe3–Fe5 pairs at 2.50 Å and none of the Fe1–Fe4 pairs at 2.50 Å (no moment on Ti)", "energy_meV_per_magnetic_atom": 80}, {"order": "spins opposed in all of the Fe2–Fe6 pairs at 2.44 Å, none of the Fe1–Fe6 pairs at 2.46 Å, none of the Fe3–Fe5 pairs at 2.50 Å, all of the Fe3–Ti pairs at 2.50 Å and none of the Fe1–Fe4 pairs at 2.50 Å", "energy_meV_per_magnetic_atom": 101}]}, "structure": {"cell": {"a": 5.857, "b": 8.102, "c": 8.098}, "sites": [["Ti", "2a", 0, 0, 0], ["Fe", "2c", 0.5, 0, 0.5], ["Fe", "2d", 0, 0, 0.5], ["Fe", "4e", 0.25, 0.25, 0], ["Fe", "4f", 0.25, 0.25, 0.5], ["Fe", "8n", 0, 0.2532, 0.2495], ["Fe", "8o", 0.2483, 0, 0.2574], ["Al", "2b", 0.5, 0, 0]], "relaxed_in": "r²SCAN", "starting_structure": "a calculated one from the Alexandria database"}, "ground_state": {"method": "r²SCAN", "program": "dft", "energy_above_hull_meV_per_atom": 16}, "notes_on_the_results": {"notes": ["By their coarse meshes of k-points, the list's energies can be several meV off.", "The polarisation is averaged over about 0.1 eV, and is negative since it favours the minority spin.", "This is the lowest state found from 88 collinear starts. The list's distances and energies, per Fe, are from rougher runs with fewer k-points, on the structure relaxed from parallel spins. Some spins of a parallel start turned over by themselves, so there is no relaxed parallel state to compare with. The list leaves out further states, from +110 up."]}}